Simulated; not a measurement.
{"step": "CH2NCH2* → CH2NCH* + H*", "face": "CoAl(110)", "about": "Part of a network of reactions for the thermal atomic layer deposition of CoAl on itself. The slab was cut from the crystal at rev-vdW-DF2's lattice (a = 2.839 Å), and is 6.2 Å thick, with its lowest 50% of atoms held and Al and Co outermost. It's the face that NiAl and RhAl have lowest in rev-vdW-DF2, and its surface energy is 5% above that of CoAl's own lowest, (210), at the middle of the film's range of chemical potentials. In rev-vdW-DF2's tests of this slab with Cl, CO and an adatom, a finer k-mesh than the energies' moved an energy of adsorption by up to 0.02 eV (0.8%), a wider cell (where the site was the same) by 0.006 eV (0.3%), and more held layers by 0.04 eV (1.9%), where the percentages are of those energies' mean size. The clean slab has no moment in rev-vdW-DF2, but r²SCAN+rVV10 has a magnetic state that is 41 meV an atom lower, which isn't used.", "method": "Plane-wave PAW DFT in our DFT code. rev-vdW-DF2 made the structures and vibrations, from starts that learned potentials proposed, and r²SCAN+rVV10, optB88-vdW and RPBE are single points on those structures. optB88-vdW is close kin to rev-vdW-DF2, so their agreement shows little, and RPBE has no dispersion, so it binds large fragments too weakly. A star marks what is adsorbed. Each fragment is alone in its cell on a clean face, where a film that grows is crowded and rough. Energies are electronic, with no zero-point energy unless they say so. The slab is Al32Co32, with its lowest 32 atoms held, in a cell of 0.91 nm² by 22.5 Å, with a dipole correction. Its k-mesh is 2×2 shifted for structures and 3×3 shifted for energies, which are extrapolated from a Gaussian smearing of 0.2 eV. Each energy had a search for lower electronic states. rev-vdW-DF2's also tested for a magnet, and the other methods have spin only where it found one. Wavenumbers are with the slab held still, so by the reduced mass the stretch of a bond to one of its atoms is too low, by up to about half where that atom is much the lighter. Reactants and products are each at their lowest found, and apart, from runs that aren't among those timed here. Atoms count as bonded within 1.22 times the sum of their covalent radii plus 0.1 Å, and hollows of different stacking aren't told apart.", "search": "The learned potential PET-MAD began 18 scans and 40 guesses with the bonds half made, and refined the lowest, which it also tried at 24 other places. Another learned potential climbed from 32 copies of the lowest tops. DFT tried 2 of the lowest paths, and a lower one may exist. Moves between sites and conformers are taken to be faster than the step. One calculator jumped between all these structures, which is the likely cause of any warning on its trajectory's energy.", "known_errors": ["Against 15 barriers of small molecules on Ru, Rh, Ir and NiAl, derived from measurements (three are those of functionals that match molecular beams, one of them RPBE), the mean absolute error was 0.41 eV (46% of the mean size) in rev-vdW-DF2, 0.50 (55%) in r²SCAN+rVV10, 0.35 (39%) in optB88-vdW and 0.16 (18%) in RPBE. On average rev-vdW-DF2 put the 7 from the gas 0.56 eV (77%) too low, the 5 splittings on the surface 0.29 eV (31%) too low and the 3 recombinations 0.28 eV (22%) too high. In rev-vdW-DF2, 29 differences between them of over 0.2 eV (0.87 on average) were 58% off, and 86% had the right sign. So rev-vdW-DF2 missed our pass mark (0.2 eV and 25%, with differences under 50% off and 85% right in sign). RPBE met it. Trends between faces are barely tested. No measured case had a halogen, a precursor or a large ligand, or was on Mo or a silicide.", "A random 162 steps were searched again on PET-MAD alone, about three times as hard and from another seed. In rev-vdW-DF2 its top was over 0.1 eV lower (about 14% of a typical barrier) in 24, and that much higher in 11. Only 10 of the lower ones were converged saddles that lead to the products, and those were at most 0.5 eV lower.", "As a test of the program alone, VASP made r²SCAN+rVV10 single points on the same structures for 1099 steps of smaller fragments without spin. Its barriers differed from our DFT code's by a mean 0.004 eV (0.6% of their mean size), and by at most 0.03."], "outcome": "The top is a saddle that was converged on DFT's forces, with a negative curvature along its mode. DFT relaxations from its two sides gave the structures before and after it. Those could stop at 0.05 eV/Å, so either may be a shelf and no true minimum.", "top_above_the_reactants_eV": {"rev-vdW-DF2": 0.52, "r²SCAN+rVV10": 0.43, "optB88-vdW": 0.64, "RPBE": 0.61, "range": "0.21 eV, 38% of their mean size (0.21 eV without RPBE)"}, "reaction_energy_eV": {"rev-vdW-DF2": -0.22, "r²SCAN+rVV10": -0.33, "optB88-vdW": -0.12, "RPBE": -0.14, "range": "0.21 eV, 104% of their mean size (0.21 eV without RPBE)", "signs": "agree"}, "rates": {"about": "By transition-state theory, at kT/h over the highest in free energy of the top and the two sides, with no tunnelling, diffusion or count of equivalent paths. Where two fragments meet, a constant is per site, and is to be multiplied by both coverages. The adsorbate's atoms vibrate harmonically on a rigid slab, with imaginary modes and those under 50 cm⁻¹ raised to that, which understates the entropy of what is loosely bound.", "°C": [200, 300, 400], "forward": {"rev-vdW-DF2_zero_point_change_to_the_top_eV": -0.15, "rev-vdW-DF2_prefactor_over_the_top_at_300_°C_per_s": "5.3e+12", "log10_rate_constant_per_s": {"rev-vdW-DF2": [8.7, 9.5, 10.0], "r²SCAN+rVV10": [9.7, 10.2, 10.7], "optB88-vdW": [7.4, 8.4, 9.1], "RPBE": [7.7, 8.7, 9.3], "range": [2.3, 1.8, 1.6], "range_without_RPBE": [2.3, 1.8, 1.6]}}, "backward": {"rev-vdW-DF2_zero_point_change_to_the_top_eV": 0.0, "rev-vdW-DF2_prefactor_over_the_top_at_300_°C_per_s": "5.8e+12", "log10_rate_constant_per_s": {"rev-vdW-DF2": [4.9, 6.3, 7.3], "r²SCAN+rVV10": [4.6, 6.0, 7.1], "optB88-vdW": [4.6, 6.1, 7.1], "RPBE": [4.7, 6.2, 7.2], "range": [0.3, 0.3, 0.2], "range_without_RPBE": [0.3, 0.3, 0.2]}}}, "in_rev-vdW-DF2": {"apart": {"CH2NCH2*": "C to 1 Co (×2); N to 1 Al and 1 Co", "CH2NCH*": "C to 1 Al and 2 Co; N to 1 Al and 1 Co; C to 1 Co", "H*": "H to 2 Co"}, "along_the_path": {"before": {"eV_against_the_top_on_the_structures_mesh": -0.56, "parting_C1–H3_Å": 1.1, "bonded": "C to 1 Co (×2); N to 1 Al and 1 Co"}, "top": {"eV_against_the_top_on_the_structures_mesh": 0.0, "parting_C1–H3_Å": 1.61, "bonded": "C to 1 Al and 2 Co; H to 1 Co; N to 1 Al and 1 Co; C to 1 Co"}, "after": {"eV_against_the_top_on_the_structures_mesh": -0.51, "parting_C1–H3_Å": 2.82, "bonded": "C to 1 Al and 2 Co; H to 2 Co; N to 1 Al and 1 Co; C to 1 Co"}}, "at_the_top": {"bonds_to_the_slab_Å": {"C1–Co(s)": [1.89, 2.14], "C1–Al(s)": [2.34], "H3–Co(s)": [1.52], "N4–Co(s)": [1.94], "N4–Al(s)": [2.01], "C5–Co(s)": [2.06]}, "own_bonds_Å": {"C1–H2": 1.11, "C1–N4": 1.41, "N4–C5": 1.4, "C5–H6": 1.09, "C5–H7": 1.1}, "bader_charge_e": -1.15, "bader_charges_e": {"C1": -0.13, "H2": 0.05, "H3": -0.09, "N4": -1.26, "C5": 0.19, "H6": 0.06, "H7": 0.03}, "work_function_eV": {"clean": 5.0, "with_it": 4.28}, "d_band_centre_of_the_bonded_atoms_when_clean_eV": -0.72, "largest_move_of_a_slab_atom_Å": 0.25, "wavenumbers_cm-1": "730i 170 235 293 344 405 487 553 636 716 825 927 977 1121 1188 1220 1429 1859 2909 2977 3072", "structure_Å": "C1 0.00 0.00 1.36; H2 0.56 -0.38 2.23; H3 -1.37 -0.85 1.31; N4 -0.47 1.32 1.52; C5 0.51 2.22 1.95; H6 1.29 1.84 2.62; H7 0.13 3.22 2.21; Al(s) 1.67 -0.84 -0.05; Co(s) -0.84 -0.83 -0.11; Co(s) 0.77 1.50 0.04; Al(s) -1.83 1.65 0.07"}}, "run_times": ["a search for a fragment's poses with the learned potential PET-MAD (71 atoms): 362 s on 16 vCPUs (Intel Xeon).", "a search for a step's saddles with the learned potential PET-MAD (71 atoms): 293 s on 16 vCPUs (Intel Xeon).", "rev-vdW-DF2 search for a saddle and its ends in our DFT code, with the learned potential PET-MAD choosing the steps (71 atoms): 406 s on 16 vCPUs (AMD EPYC).", "rev-vdW-DF2 relaxation of a slab in our DFT code (64 atoms): 17 s on 16 vCPUs (AMD EPYC).", "rev-vdW-DF2 single point on a slab in our DFT code, with a search for lower electronic states, 3 runs (64 to 71 atoms): 11 to 264 s each on 16 vCPUs (AMD EPYC).", "r²SCAN+rVV10 single point on a slab in our DFT code, with a search for lower electronic states, 2 runs (64 to 71 atoms): 62 to 251 s each on 16 vCPUs (AMD EPYC, Intel Xeon).", "optB88-vdW single point on a slab in our DFT code, with a search for lower electronic states, 2 runs (64 to 71 atoms): 23 to 120 s each on 16 vCPUs (AMD EPYC, Intel Xeon).", "RPBE single point on a slab in our DFT code, with a search for lower electronic states, 2 runs (64 to 71 atoms): 15 to 44 s each on 16 vCPUs (AMD EPYC, Intel Xeon).", "searches for saddles and their ends with a learned potential, and not DFT (71 atoms): 15 s on one shared H100.", "rev-vdW-DF2 force constants of an adsorbate by finite differences in our DFT code, 2 runs (71 atoms): 294 to 554 s each on 16 vCPUs (AMD EPYC, Intel Xeon)."]}